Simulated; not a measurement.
{"material": "amorphous SiO₂/largely crystalline HfO₂ with an oxide layer of 75% Be and 25% Ta", "family": "dipole layers between amorphous silica and largely crystalline hafnia", "design": {"dopant": "Be", "codopant": "Ta", "share": 25}, "added_cations_1e14_per_cm2": {"Be": 5.44, "Ta": 1.81}, "method": "Learned potentials made this structure. NEP89 quenched the two films, and PET-MAD relaxed them, and then, with every mass set to 25 u, melted the middle of the stack at 5000 K, held it at 3200 K for 4.5 ps, cooled it to 1400 K in 9 ps and then to 100 K, and relaxed it. r²SCAN at 500 eV (PAW, Γ point, dipole correction) then relaxed it for up to 12 steps, towards 0.12 eV/Å. Atoms tagged 0 stayed where the potentials put them, and those tagged 2 moved as one body. The undoped stacks' and crystalline oxides' values were calculated beforehand in the DFT code, with the same PAW files. A threshold shift is the vacuum step of a blank, which is the same stack with a layer of HfO₂, less this stack's.", "check_against_measurements": "This method missed its check: for six elements, differences between mean shifts were 0.32 V off, where 0.25 was allowed and predicting no change gives 0.44. That supports a large change's direction, and not its size. The other quantities are unchecked. No measured shift was compared for Be.", "limits": "There is no silicon channel, gate metal or fixed charge, and the layer was put at the interface by hand. The potentials have no explicit long-range electrostatics. PET-MAD's energies favour large dipoles more than r²SCAN's do, so it probably exaggerates differences between layers. The slab's free faces can set its gap. The melt's height is fixed by an assumed volume for each oxide, which the added thickness mostly repeats.", "note": "This is one small glass. Its step scatters from glass to glass by 0.6 to 1.2 V, depending on the layer, so only the mean of many is a prediction. A state's shares are as the DFT code divides it among the atoms, and another division would give other shares.", "zero_of_the_shifts": "The blank only adds HfO₂ to HfO₂, which should shift nothing, yet its vacuum step lies 0.26 ± 0.05 V from that of the stack with no layer, for an unknown cause. So the zero of these shifts is unsure by about that much, and those from the blank were mostly more negative than the measured ones.", "threshold_shift_of_all_cells_V": {"mean": 0.172, "standard_error": 0.075, "cells": 128, "mean_from_the_stack_with_no_layer": 0.437}, "r2SCAN": {"vacuum_step_hafnia_less_silica_eV": -2.048, "slab_gap_eV": 3.629, "highest_filled_state_shares": {"O": 0.94, "Si": 0.03, "Hf": 0.0, "Be": 0.02, "Ta": 0.0}, "lowest_empty_state_shares": {"O": 0.37, "Si": 0.0, "Hf": 0.17, "Be": 0.01, "Ta": 0.45}, "threshold_shift_V": 0.626, "largest_force_left_eV_per_angstrom": 0.429, "dopants": {"Be": {"effective_coordination_number": 3.09, "oxygen_bond_angstrom": 1.577, "share_of_its_oxygens_on_Si": 0.67, "share_of_its_oxygens_on_Hf": 0.33}, "Ta": {"effective_coordination_number": 5.01, "oxygen_bond_angstrom": 1.937, "share_of_its_oxygens_on_Si": 0.1, "share_of_its_oxygens_on_Hf": 0.7}}, "Si_O_Si_bridges": 41, "oxygens_on_one_Si": 14, "O_O_bonds": 0}, "structure_from_the_learned_potentials": {"cell_angstrom": [10.5, 10.5, 28.0], "elements": "O O Si O O O O O O Si Si O Si Si Si O O O Si O O O Si O O O Si Si O O Si O O O Si O Si O O Si O O O O O Si O Si O Si Si O O Si Si Si O O O O O Si O O O O Si Si O O O O Hf Hf O Hf O O Hf O Hf O O Hf Hf O Hf O Hf O O O O O O Hf O O O O O Hf O Hf O O Hf Hf O O Hf O O O O O O O O O Hf O O O O Hf O O Hf Hf Hf O O Hf O Hf Hf O O O O O Hf O O O Be O O Be O O O O Be O Ta Be Be O Be Ta O", "tags": "1000010001111101010001000001111010010001110111011001110010010001001010101112121211112221212222111111221111212121222121221211221211112222222211221111111111111111111", "positions_angstrom": [[5.031, 4.326, 10.05], [2.27, 1.735, 8.328], [4.449, 5.534, 6.13], [8.019, 7.15, 5.137], [8.524, 3.012, 6.362], [8.922, 4.642, 10.943], [5.318, 6.712, 5.389], [0.569, 9.319, 8.578], [6.514, 10.289, 7.628], [3.053, 0.78, 9.457], [9.22, 6.229, 11.212], [5.814, 9.047, 9.702], [9.977, 10.052, 13.115], [2.233, 0.549, 12.439], [6.81, 8.898, 8.445], [7.097, 2.489, 12.288], [5.598, 1.404, 5.765], [8.345, 8.991, 9.034], [6.651, 0.181, 6.03], [6.735, 7.722, 7.335], [9.37, 0.597, 7.781], [3.89, 4.402, 12.391], [8.494, 4.187, 7.475], [1.124, 5.967, 8.253], [9.398, 8.479, 6.828], [2.342, 7.92, 7.106], [1.857, 1.486, 6.74], [9.801, 3.531, 10.114], [4.585, 1.005, 9.935], [0.151, 6.577, 10.506], [8.058, 1.448, 11.536], [7.057, 4.287, 8.175], [0.264, 6.779, 16.502], [2.818, 5.676, 6.036], [5.484, 4.293, 8.52], [9.782, 9.557, 14.669], [4.62, 2.615, 6.262], [8.17, 0.663, 5.593], [8.886, 5.684, 7.058], [5.639, 6.936, 14.468], [3.051, 9.726, 13.079], [4.244, 7.469, 13.896], [1.88, 10.378, 6.508], [5.445, 10.128, 12.063], [0.852, 4.052, 10.235], [1.284, 5.584, 9.825], [4.791, 5.529, 7.725], [3.585, 3.293, 13.505], [9.674, 6.298, 12.839], [1.972, 9.331, 7.741], [1.638, 6.504, 6.786], [9.36, 2.137, 10.781], [0.762, 0.57, 13.073], [4.21, 5.313, 11.057], [9.27, 1.555, 6.458], [6.573, 7.714, 5.716], [2.775, 5.797, 10.411], [0.367, 1.914, 6.181], [4.869, 4.063, 5.53], [7.168, 0.713, 10.405], [4.868, 2.918, 7.864], [9.285, 6.987, 6.176], [3.149, 9.836, 8.733], [3.097, 1.565, 15.803], [9.59, 3.572, 8.503], [6.321, 9.27, 5.243], [5.722, 10.469, 10.54], [9.541, 9.507, 8.084], [2.173, 0.641, 10.826], [3.066, 2.214, 5.943], [5.65, 1.396, 16.554], [0.346, 6.641, 5.785], [6.467, 5.294, 17.236], [9.678, 5.43, 17.501], [7.926, 6.154, 18.41], [3.131, 0.822, 21.325], [6.604, 1.106, 19.21], [8.381, 9.914, 20.846], [4.715, 8.294, 19.09], [6.63, 7.509, 22.86], [1.315, 2.713, 16.114], [6.806, 6.284, 13.432], [1.538, 9.3, 16.473], [8.419, 2.491, 16.227], [10.13, 6.07, 21.337], [3.127, 4.696, 22.81], [8.384, 3.405, 22.433], [7.147, 3.371, 17.558], [4.882, 8.657, 22.431], [6.589, 8.348, 19.622], [1.382, 7.186, 21.044], [4.879, 1.941, 21.04], [4.881, 7.188, 21.042], [3.129, 9.946, 22.793], [9.852, 3.442, 17.301], [8.414, 8.14, 18.978], [4.95, 9.494, 17.369], [1.761, 4.445, 17.102], [8.089, 0.528, 16.388], [1.145, 1.162, 17.452], [10.129, 7.508, 22.859], [3.131, 6.069, 21.337], [2.813, 9.132, 18.728], [2.895, 0.138, 17.299], [2.872, 6.618, 19.22], [8.186, 5.624, 16.032], [6.63, 6.072, 21.334], [1.298, 7.904, 18.048], [10.135, 2.256, 22.853], [2.755, 6.815, 16.542], [8.381, 8.66, 22.431], [10.2, 1.708, 15.44], [8.386, 4.664, 20.854], [1.385, 1.94, 21.035], [1.376, 9.912, 20.846], [10.405, 4.69, 14.91], [6.633, 9.952, 22.803], [10.293, 6.661, 19.056], [4.886, 9.913, 20.847], [10.136, 4.698, 22.811], [3.403, 5.43, 17.794], [3.131, 2.252, 22.86], [5.182, 6.587, 18.121], [1.625, 7.232, 13.671], [4.876, 4.662, 20.854], [4.88, 3.405, 22.435], [7.668, 3.38, 14.572], [6.631, 4.699, 22.805], [10.221, 10.301, 16.407], [1.579, 5.863, 15.157], [8.561, 5.182, 14.165], [4.814, 4.001, 17.909], [8.379, 7.189, 21.042], [10.133, 0.821, 21.327], [6.631, 2.259, 22.856], [1.381, 8.656, 22.431], [6.631, 0.823, 21.328], [3.133, 7.506, 22.863], [10.13, 9.95, 22.802], [8.382, 1.94, 21.04], [7.851, 6.982, 11.032], [5.171, 0.019, 14.702], [1.384, 3.405, 22.433], [1.381, 4.661, 20.851], [10.104, 9.166, 18.192], [5.007, 2.76, 14.203], [2.944, 8.153, 13.498], [6.403, 8.255, 15.084], [7.611, 8.746, 17.264], [4.647, 1.464, 15.212], [2.533, 3.981, 14.601], [2.96, 1.915, 12.94], [5.447, 5.744, 15.574], [3.774, 1.372, 18.694], [6.576, 6.706, 11.808], [8.684, 0.387, 12.613], [5.467, 2.138, 18.252], [0.285, 7.488, 12.876], [6.496, 2.811, 13.592], [10.342, 8.761, 12.261], [4.673, 10.016, 13.304], [6.435, 9.785, 16.191], [5.147, 6.539, 11.388]]}, "structure_after_r2SCAN": {"cell_angstrom": [10.5, 10.5, 28.0], "elements": "O O Si O O O O O O Si Si O Si Si Si O O O Si O O O Si O O O Si Si O O Si O O O Si O Si O O Si O O O O O Si O Si O Si Si O O Si Si Si O O O O O Si O O O O Si Si O O O O Hf Hf O Hf O O Hf O Hf O O Hf Hf O Hf O Hf O O O O O O Hf O O O O O Hf O Hf O O Hf Hf O O Hf O O O O O O O O O Hf O O O O Hf O O Hf Hf Hf O O Hf O Hf Hf O O O O O Hf O O O Be O O Be O O O O Be O Ta Be Be O Be Ta O", "tags": "1000010001111101010001000001111010010001110111011001110010010001001010101112121211112221212222111111221111212121222121221211221211112222222211221111111111111111111", "positions_angstrom": [[5.046, 4.408, 10.054], [2.27, 1.735, 8.328], [4.449, 5.534, 6.13], [8.019, 7.15, 5.137], [8.524, 3.012, 6.362], [8.938, 4.826, 10.862], [5.318, 6.712, 5.389], [0.569, 9.319, 8.578], [6.514, 10.289, 7.628], [3.041, 0.788, 9.45], [9.258, 6.396, 11.14], [5.841, 9.084, 9.721], [9.961, 10.353, 13.155], [2.156, 0.824, 12.39], [6.81, 8.898, 8.445], [7.017, 2.634, 12.316], [5.598, 1.404, 5.765], [8.344, 9.008, 9.031], [6.651, 0.181, 6.03], [6.735, 7.722, 7.335], [9.37, 0.597, 7.781], [3.862, 4.709, 12.345], [8.494, 4.187, 7.475], [1.124, 5.967, 8.253], [9.398, 8.479, 6.828], [2.342, 7.92, 7.106], [1.857, 1.486, 6.74], [9.795, 3.643, 10.115], [4.56, 1.018, 9.948], [0.226, 6.73, 10.502], [7.982, 1.602, 11.561], [7.057, 4.287, 8.175], [0.444, 7.113, 16.81], [2.818, 5.676, 6.036], [5.484, 4.293, 8.52], [9.778, 9.962, 14.741], [4.62, 2.615, 6.262], [8.17, 0.663, 5.593], [8.886, 5.684, 7.058], [5.735, 7.553, 14.358], [2.916, 10.021, 13.062], [4.377, 8.222, 13.764], [1.88, 10.378, 6.508], [5.434, 10.152, 12.074], [0.848, 4.165, 10.27], [1.31, 5.678, 9.824], [4.791, 5.529, 7.725], [3.497, 3.58, 13.398], [9.707, 6.549, 12.769], [1.972, 9.331, 7.741], [1.638, 6.504, 6.786], [9.297, 2.3, 10.839], [0.686, 0.937, 13.044], [4.25, 5.5, 10.969], [9.27, 1.555, 6.458], [6.573, 7.714, 5.716], [2.815, 5.948, 10.322], [0.367, 1.914, 6.181], [4.869, 4.063, 5.53], [7.134, 0.82, 10.43], [4.868, 2.918, 7.864], [9.285, 6.987, 6.176], [3.149, 9.836, 8.733], [2.966, 1.86, 15.634], [9.59, 3.572, 8.503], [6.321, 9.27, 5.243], [5.716, 10.51, 10.564], [9.541, 9.507, 8.084], [2.101, 0.757, 10.781], [3.066, 2.214, 5.943], [5.487, 1.826, 16.44], [0.346, 6.641, 5.785], [6.284, 5.882, 17.165], [9.476, 5.957, 17.566], [7.67, 6.725, 18.392], [2.822, 1.506, 21.33], [6.354, 1.795, 19.207], [8.071, 10.598, 20.851], [4.501, 8.824, 19.037], [6.32, 8.193, 22.864], [1.32, 3.066, 15.963], [6.852, 6.887, 13.322], [1.346, 9.67, 16.64], [8.354, 3.08, 16.141], [9.821, 6.754, 21.341], [2.817, 5.38, 22.814], [8.075, 4.089, 22.437], [6.899, 3.911, 17.306], [4.573, 9.341, 22.435], [6.316, 8.948, 19.655], [1.073, 7.87, 21.048], [4.57, 2.625, 21.044], [4.572, 7.872, 21.046], [2.819, 10.63, 22.798], [9.596, 3.99, 17.424], [8.141, 8.71, 18.995], [4.755, 9.962, 17.29], [1.777, 4.708, 16.999], [7.955, 1.101, 16.316], [1.049, 1.599, 17.362], [9.82, 8.192, 22.864], [2.822, 6.753, 21.341], [2.634, 9.732, 18.843], [2.801, 0.532, 17.241], [2.556, 7.198, 19.161], [8.123, 6.225, 16.045], [6.32, 6.756, 21.338], [0.99, 8.538, 18.35], [9.825, 2.94, 22.857], [3.0, 6.944, 16.204], [8.072, 9.344, 22.436], [10.08, 2.2, 15.414], [8.076, 5.348, 20.858], [1.076, 2.624, 21.039], [1.067, 10.596, 20.85], [10.238, 5.124, 15.016], [6.324, 10.636, 22.807], [9.933, 7.288, 19.17], [4.577, 10.597, 20.852], [9.826, 5.382, 22.815], [3.187, 5.897, 17.831], [2.821, 2.936, 22.864], [4.956, 7.095, 18.127], [1.672, 7.481, 13.62], [4.567, 5.346, 20.858], [4.571, 4.089, 22.439], [7.564, 3.939, 14.446], [6.322, 5.383, 22.809], [10.07, 10.822, 16.446], [1.542, 6.165, 15.168], [8.474, 5.713, 14.172], [4.674, 4.576, 17.926], [8.07, 7.873, 21.047], [9.823, 1.505, 21.331], [6.321, 2.942, 22.86], [1.072, 9.34, 22.435], [6.321, 1.507, 21.332], [2.824, 8.19, 22.867], [9.821, 10.634, 22.806], [8.073, 2.624, 21.044], [7.906, 7.164, 10.926], [5.055, 0.352, 14.627], [1.074, 4.088, 22.437], [1.072, 5.344, 20.856], [9.829, 9.793, 18.3], [4.909, 3.096, 14.133], [2.88, 8.498, 13.451], [6.51, 8.809, 15.033], [7.396, 9.338, 17.306], [4.528, 1.787, 15.067], [2.393, 4.264, 14.448], [2.899, 2.219, 12.786], [5.493, 6.357, 15.422], [3.594, 1.956, 18.494], [6.598, 7.062, 11.674], [8.605, 0.567, 12.658], [5.291, 2.709, 18.081], [0.341, 7.725, 12.781], [6.414, 3.194, 13.529], [10.373, 9.049, 12.345], [4.616, 9.967, 13.327], [6.305, 10.354, 16.131], [5.192, 6.718, 11.297]]}, "run_times": ["melt and quench of 2 cells with the learned potential PET-MAD, 64 runs (163 atoms): 3,108 to 7,064 s each on 4 vCPUs (AMD EPYC).", "r²SCAN relaxation, 128 runs (163 atoms): 104 to 1,560 s each on 16 vCPUs (AMD EPYC, Intel Xeon).", "HSE06 single point, 4 runs (163 atoms): 369 to 661 s each on 16 vCPUs (AMD EPYC, Intel Xeon)."]}